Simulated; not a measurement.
{"formula": "NaMgF3", "space_group": "Pnma", "property": "orbital make-up of the electronic states", "method": {"name": "r²SCAN, with Löwdin's projections of the states", "program": "our DFT code", "known_error": "In our tests on 61 crystals, our DFT code and VASP agreed within 0.05 eV on a centre and 1 point on a share nine times in ten, but another choice of orbitals often changes a share by 10 to 60% of itself, and typically moves a centre by 0.1 eV, or by 0.3 for an early metal's d and 0.7 for a metal's p."}, "notes": ["Our DFT code projects the states on free atoms' orbitals, made orthogonal by Löwdin's method, and our own script averages over energy, so counts and shares are approximate.", "A shell's centre is the mean energy of the middle 80% of its filled states, over all its element's atoms, and its marks are the means around their 10% and 90% points. Its count includes its share of the bonds, so a formally empty shell has one too.", "What a shell has below the lowest energy that is counted, as in the 2s bands of N, O and F, is left out, so its count can be short.", "Energies are from the valence-band top, and states are counted down to −12 eV. A shell may have gaps between its marks, so its centre is a mean and needn't be a level. Weight in a distant band can pull a mark far out, and the centre too.", "The shares of the highest filled and the lowest empty state are means over any states that are degenerate with them. Those within 0.3 eV can differ, since a flatter band nearby can outweigh that state.", "The remaining notes are on the crystal's structure and ground state.", "The gap of a halide in r²SCAN is typically 25 to 35% too narrow, by our tests."], "caution": "Some of these results are doubtful; see the notes after them.", "values": {"filled_shells": {"F 2p": {"electrons_per_atom": 5.8, "centre_eV": -1.04, "lower_mark_eV": -2.4, "upper_mark_eV": -0.1}}, "shares_within_0.3_eV_of_the_valence_band_top_percent": {"F 2p": 99, "the rest": 1}, "shares_within_0.3_eV_of_the_conduction_band_bottom_percent": {"F 2p": 1, "the rest": 99}, "shares_of_the_highest_filled_state_percent": {"F 2p": 100}, "shares_of_the_lowest_empty_state_percent": {"the rest": 100}}, "structure": {"cell": {"a": 5.483, "b": 7.622, "c": 5.318}, "sites": [["Na", "4c", 0.0523, 0.25, 0.486], ["Mg", "4a", 0, 0, 0], ["F", "4c", 0.469, 0.25, 0.595], ["F", "8d", 0.2039, 0.5498, 0.7009]], "relaxed_in": "r²SCAN", "starting_structure": "a measured one from the Crystallography Open Database"}, "ground_state": {"method": "r²SCAN", "program": "our DFT code", "energy_above_hull_meV_per_atom": 0, "magnetic_order": "none"}, "notes_on_the_results": {"notes": ["The rest of the states lies in shells that aren't named, such as most elements' outer s, or in no orbital, as between the atoms. At the conduction-band bottom it is so large that the named shells are a poor description. Most metals' empty p shells aren't projected on, so their neighbours' counts and shares take in part of that weight.", "The remaining notes are on the crystal's structure and ground state.", "Only estimates put some other structures of this formula higher, so one may still be lower. They rest partly on a stored DFT result in our DFT code's r²SCAN, and partly on a structure that a learned potential relaxed, and DFT didn't."]}, "run_times": {"this_property": ["Our DFT code, r²SCAN single point with density of states (20 atoms, 100 k-points, 880-point k-mesh for the density of states): 21 s on 16 vCPUs (AMD EPYC)."]}}